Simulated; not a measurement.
{"formula": "C10H26O6P2Sn", "space_group": "P-1", "property": "band gap", "method": {"name": "HSE06, without phonons or spin–orbit coupling, but for the values that name the coupling", "program": "dft"}, "notes": ["The change that spin–orbit coupling makes to the gap is from HSE06 made self-consistent with it.", "Coordinates of k are in the reciprocal axes of the conventional cell."], "structure": {"cell": {"a": 5.099, "b": 7.532, "c": 11.158, "alpha": 85.82, "beta": 81.85, "gamma": 72.85}, "sites": [["Sn", "1a", 0, 0, 0], ["H", "2i", 0.0643, 0.287, 0.8661], ["H", "2i", 0.0689, 0.3851, 0.6545], ["H", "2i", 0.1474, 0.7504, 0.4943], ["H", "2i", 0.1542, 0.8665, 0.2731], ["H", "2i", 0.1652, 0.9663, 0.6951], ["H", "2i", 0.1333, 0.3265, 0.4344], ["H", "2i", 0.1768, 0.088, 0.4644], ["H", "2i", 0.1887, 0.4576, 0.0462], ["H", "2i", 0.2399, 0.619, 0.7741], ["H", "2i", 0.3722, 0.1031, 0.8416], ["H", "2i", 0.3841, 0.2146, 0.6171], ["H", "2i", 0.5101, 0.5071, 0.6608], ["H", "2i", 0.4891, 0.5809, 0.1865], ["C", "2i", 0.0696, 0.1106, 0.7215], ["C", "2i", 0.0764, 0.226, 0.5005], ["C", "2i", 0.1475, 0.1402, 0.8435], ["C", "2i", 0.1588, 0.242, 0.6242], ["C", "2i", 0.4594, 0.5446, 0.7555], ["P", "2i", 0.3473, 0.2892, 0.094], ["O", "2i", 0.1869, 0.1488, 0.1113], ["O", "2i", 0.3778, 0.7588, 0.9855], ["O", "2i", 0.377, 0.3349, 0.2269]], "relaxed_in": "r²SCAN+rVV10", "starting_structure": "a measured one from the Crystallography Open Database"}, "values": {"band_gap_eV": 6.87, "gap_type": "indirect", "valence_top_at": "zone-boundary point k = (0, 0.5, 0.5)", "conduction_bottom_at": "zone-boundary point k = (0.5, 0, 0.5)", "least_direct_gap_eV": 6.94, "least_direct_gap_at": "zone-boundary point k = (0, 0.5, 0.5)", "band_gap_with_spin_orbit_eV": 6.87, "least_direct_gap_with_spin_orbit_eV": 6.94}, "ground_state": {"method": "r²SCAN+rVV10", "program": "dft", "energy_above_hull_meV_per_atom": 101, "band_gap_eV": 5.92, "band_gap_with_spin_orbit_eV": 5.92, "magnetic_order": "none"}, "notes_on_the_results": {"on_the_method": {"known_error": "In our tests on 19 crystals other than halides to which it gave over 6 eV, HSE06 missed the measured gap, mostly an edge of absorption, by 0.65 eV on average, and was usually too narrow."}}, "run_times": {"this_property": ["HSE06 single point with band energies, 2 runs (45 atoms): 21 s (12 k-points, bands at 2 k-points) and 33 s (16 k-points, bands at 6 k-points) on 16 vCPUs (AMD EPYC).", "HSE06+SOC single point with band energies (45 atoms, 12 k-points, bands at 2 k-points): 2.4 min on 16 vCPUs (AMD EPYC).", "Together these used 53 vCPU-minutes."]}}